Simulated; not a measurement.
{"formula": "C22H16Ag4N14O12", "space_group": "P-1", "property": "spin–orbit splittings at the band edges", "method": {"name": "r²SCAN with spin–orbit coupling", "program": "dft", "known_error": "In our tests on 11 semiconductors with no atom heavier than tellurium, r²SCAN's split-off energies were typically 5% under the measured ones (in Carrier and Wei, arXiv:cond-mat/0403409), while its gaps are usually too narrow, and its spin splittings have had only one test against measurement (Sakano et al., arXiv:1205.3005)."}, "notes": ["The bands, and so the gap, were made self-consistent with spin–orbit coupling, with no atom moved.", "The crystal has an inversion, which with time reversal keeps every level twofold, so no band's spins are split.", "Coordinates of k are in the reciprocal axes of the conventional cell.", "The remaining notes are on the crystal's structure and ground state.", "r²SCAN+rVV10 puts Cu's and Ag's filled d levels too high, so such a compound's gap is typically 0.6 to 1.1 eV too narrow, and can close."], "structure": {"cell": {"a": 6.54, "b": 10.419, "c": 11.444, "alpha": 64.71, "beta": 88.67, "gamma": 72.2}, "sites": [["Ag", "2i", 0.1327, 0.2982, 0.4444], ["Ag", "2i", 0.2535, 0.4675, 0.5594], ["C", "2i", 0.1751, 0.8901, 0.411], ["C", "2i", 0.2226, 0.7995, 0.6336], ["C", "2i", 0.2304, 0.4314, 0.1703], ["C", "2i", 0.2451, 0.174, 0.7648], ["C", "2i", 0.2475, 0.0845, 0.9985], ["C", "2i", 0.254, 0.3359, 0.8575], ["C", "2i", 0.2588, 0.5836, 0.2677], ["C", "2i", 0.2664, 0.6748, 0.0354], ["C", "2i", 0.32, 0.9669, 0.3962], ["C", "2i", 0.3688, 0.8732, 0.6268], ["C", "2i", 0.4222, 0.9596, 0.5058], ["O", "2i", 0.2036, 0.3171, 0.1755], ["O", "2i", 0.239, 0.1445, 0.6718], ["O", "2i", 0.2493, 0.9848, 0.1072], ["O", "2i", 0.26, 0.4569, 0.8489], ["O", "2i", 0.2736, 0.6121, 0.3626], ["O", "2i", 0.2796, 0.7718, 0.9291], ["N", "2i", 0.1263, 0.8069, 0.5276], ["N", "2i", 0.2379, 0.4554, 0.2781], ["N", "2i", 0.2445, 0.0652, 0.888], ["N", "2i", 0.2493, 0.2231, 0.9785], ["N", "2i", 0.2514, 0.3082, 0.7522], ["N", "2i", 0.2544, 0.5397, 0.0525], ["N", "2i", 0.2601, 0.6944, 0.1466], ["H", "2i", 0.0933, 0.8962, 0.3271], ["H", "2i", 0.1786, 0.733, 0.7265], ["H", "2i", 0.2472, 0.9617, 0.8976], ["H", "2i", 0.2424, 0.2491, 0.0565], ["H", "2i", 0.2521, 0.5181, 0.9726], ["H", "2i", 0.2669, 0.7952, 0.1392], ["H", "2i", 0.3489, 0.032, 0.2987], ["H", "2i", 0.4375, 0.8625, 0.7165]], "relaxed_in": "r²SCAN+rVV10", "starting_structure": "a measured one from the Crystallography Open Database"}, "values": {"r²SCAN_gap_without_the_coupling_eV": 2.66, "r²SCAN_gap_with_the_coupling_eV": 2.64, "valence_top_at": "zone-boundary point k = (0.5, 0.5, 0)", "conduction_bottom_at": "zone-boundary point k = (0.5, 0.5, 0)", "valence_spin_splitting_meV": 0, "valence_spin_splitting_coefficient_α_eV_Å": 0, "conduction_spin_splitting_meV": 0, "conduction_spin_splitting_coefficient_α_eV_Å": 0}, "ground_state": {"method": "r²SCAN+rVV10", "program": "dft", "energy_above_hull_meV_per_atom": 107, "magnetic_order": "none"}, "notes_on_the_results": {"notes": ["Without the coupling, neither edge is a threefold level that lies clear of the other bands, so no split-off energy is given.", "The remaining notes are on the crystal's structure and ground state.", "Its volume ends 6% smaller than in the measured structure from which it began. The calculation leaves out thermal and zero-point expansion."]}, "run_times": {"this_property": ["r²SCAN single point, 2 runs (68 atoms): 10 s (18 k-points) and 28 s (72 k-points) on 16 vCPUs (AMD EPYC).", "r²SCAN single point with band energies, 2 runs (68 atoms, 18 k-points): 21 s (bands at 30 k-points) and 35 s (bands at 81 k-points) on 16 vCPUs (AMD EPYC).", "r²SCAN+SOC single point with band energies (68 atoms, 18 k-points, with a search for the band edges over many further k-points): 38 s on 16 vCPUs (AMD EPYC).", "Together these used 35 vCPU-minutes."]}}